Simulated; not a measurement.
{"material": "amorphous Ba₀.₇Sc₀.₃O₁.₁₅ on 4H-SiC", "family": "amorphous insulators on GaN and silicon carbide", "design": {"channel": "4H-SiC", "host": "Ba", "guest": "Sc", "share": 0.3, "nitrogen": 0}, "what": "one cell of amorphous Ba₀.₇Sc₀.₃O₁.₁₅", "formula": "Ba32Sc14O53", "method": "Quenched from the melt with the learned potential PET-MAD, which also gave the vibrations, and relaxed with its cell in r²SCAN (our DFT code). The gap with vibrations is from one snapshot, so its difference from the gap at rest is noisy. A gap is at Γ. It passes over one filled level for every 20 anions, and up to as many empty ones that are spread over fewer than ten atoms. Our DFT code is version 0.2.0, and VASP is version 6.6.1, in our patched build r10. PET-MAD gives forces in two ways, as the gradient of its energy and by a quicker direct prediction, which needn't agree with it. This cell was quenched with the gradient, and the glasses in the method's own check against measurements with the direct forces. The optical permittivity is from r²SCAN in VASP.", "check_against_measurements": {"summary": "Barriers for holes were compared with 18 photoemission values from three groups, mostly of simple oxides on GaN. A change of insulator within one group's values was 0.63 eV off, against 1.03 eV for predicting no change, but among the metal oxides alone it was hardly better than predicting no change. Barriers for electrons failed the same check (1.6 eV off, no better than no change), and oxynitrides, the interface's own dipole and the other properties are unchecked.", "properties": {"barrier for holes": {"bar": "missed, with an error in a change of 0.63 eV, where 0.5 was allowed and predicting no change gives 1.03", "least_change_taken_as_resolved": "0.65 eV"}}, "failed": {"barrier for electrons": "an error in a change of 1.63 eV, against a bar of 0.50 and 1.60 for predicting no change"}}, "known_limit": "Against 12 measured cases on GaN and SiC, ten of this method's conduction edges were within about 0.8 eV, as often high as low. MgO's was about 3 eV too low, and that of an oxide of Al and Ti 1.5 eV too high. So a change in the barrier for electrons between insulators was no better than predicting none.", "caveats": ["By our own rule, a cell is partly crystallised if its cations' strongest Bragg peak is over half a perfect crystal's. Glassy ones have 0.15 to 0.4 of it, and some lie between.", "The hybrid's gaps of these glasses can miss those of real films by about 2 eV either way. Silica's is 9.9 eV against a measured 8.9 (Afanas'ev and Stesmans, 2000), and MgO's barriers on GaN are 2.3 eV for holes and 0.1 for electrons, against a measured 1.2 and 2.8 (Supardan and colleagues, 2019)."], "quench_ps": 13.8, "partly_crystallised": false, "density_g_cm3": 4.811, "optical_permittivity_zz": 3.577, "gap_ev": {"r2scan": 3.142, "hse06": 4.025, "dielectric_dependent_pbe0": 4.991, "dielectric_dependent_pbe0_with_vibrations": 4.768}, "cations": {"Ba": {"anions_around": 5.219, "median_bond_angstrom": 2.694}, "Sc": {"anions_around": 4.357, "median_bond_angstrom": 2.02}}, "largest_force_left_ev_angstrom": 0.043, "structure_from_learned_potential": {"lattice_angstrom": [[12.621, 0.0, 0.0], [0.0, 12.621, 0.0], [0.0, 0.0, 12.621]], "sites_fractional": [["O", 0.0608, 0.8764, 0.6588], ["Ba", 0.2363, 0.8755, 0.2933], ["Ba", 0.442, 0.5351, 0.1937], ["O", 0.8177, 0.8487, 0.6028], ["O", 0.0123, 0.4618, 0.9663], ["Sc", 0.3765, 0.5235, 0.8551], ["O", 0.4767, 0.4118, 0.8142], ["Ba", 0.611, 0.243, 0.598], ["Sc", 0.0786, 0.8009, 0.0419], ["O", 0.6014, 0.4821, 0.3112], ["Ba", 0.4974, 0.0076, 0.0908], ["O", 0.4218, 0.1642, 0.6283], ["Sc", 0.849, 0.4182, 0.4385], ["O", 0.9767, 0.3052, 0.4568], ["O", 0.2439, 0.1236, 0.3766], ["Ba", 0.8865, 0.6152, 0.9624], ["O", 0.5591, 0.1584, 0.956], ["O", 0.612, 0.9519, 0.2616], ["Ba", 0.013, 0.6717, 0.2762], ["O", 0.7618, 0.4966, 0.1042], ["Sc", 0.2328, 0.0443, 0.9967], ["Ba", 0.4926, 0.7511, 0.669], ["O", 0.2913, 0.5166, 0.3101], ["O", 0.9205, 0.4712, 0.5759], ["Ba", 0.9326, 0.6717, 0.5494], ["O", 0.8439, 0.5642, 0.3648], ["Sc", 0.1111, 0.1975, 0.4405], ["O", 0.8152, 0.3334, 0.3076], ["Ba", 0.3282, 0.3231, 0.6837], ["Sc", 0.8847, 0.186, 0.3036], ["Ba", 0.9528, 0.0593, 0.0251], ["Ba", 0.5589, 0.7774, 0.3751], ["O", 0.0667, 0.4815, 0.2245], ["O", 0.8002, 0.9292, 0.9313], ["O", 0.6983, 0.6941, 0.8582], ["O", 0.3367, 0.626, 0.7382], ["O", 0.343, 0.8965, 0.6865], ["Ba", 0.647, 0.2826, 0.2142], ["O", 0.2492, 0.3039, 0.2091], ["O", 0.296, 0.0607, 0.1476], ["O", 0.9215, 0.6335, 0.7517], ["Ba", 0.203, 0.7774, 0.5795], ["Ba", 0.3528, 0.2806, 0.0178], ["O", 0.13, 0.5681, 0.5577], ["Sc", 0.7311, 0.5539, 0.2488], ["Ba", 0.1037, 0.552, 0.7749], ["Ba", 0.6168, 0.3479, 0.9314], ["O", 0.4595, 0.4022, 0.5143], ["Ba", 0.3906, 0.2675, 0.3742], ["Ba", 0.7486, 0.1186, 0.8478], ["O", 0.9378, 0.7692, 0.103], ["Ba", 0.093, 0.2887, 0.8886], ["O", 0.256, 0.4325, 0.8976], ["O", 0.192, 0.3474, 0.4526], ["Ba", 0.9266, 0.8299, 0.7869], ["Sc", 0.1805, 0.4128, 0.3015], ["O", 0.5971, 0.8408, 0.0142], ["O", 0.1162, 0.9376, 0.967], ["O", 0.5541, 0.6283, 0.5197], ["O", 0.7472, 0.0915, 0.6464], ["Ba", 0.7627, 0.5046, 0.7085], ["Ba", 0.9092, 0.233, 0.6517], ["O", 0.3622, 0.799, 0.4314], ["Ba", 0.9284, 0.3712, 0.1267], ["O", 0.3979, 0.612, 0.9843], ["Ba", 0.9604, 0.9549, 0.487], ["O", 0.3574, 0.9533, 0.9575], ["Ba", 0.7568, 0.8668, 0.1457], ["Ba", 0.5982, 0.6405, 0.017], ["Sc", 0.6526, 0.0418, 0.3793], ["Ba", 0.2956, 0.7862, 0.8864], ["Ba", 0.387, 0.0062, 0.5142], ["Ba", 0.3295, 0.5626, 0.4987], ["O", 0.0665, 0.1126, 0.5603], ["O", 0.5961, 0.9463, 0.4991], ["O", 0.0804, 0.8108, 0.4064], ["Sc", 0.1866, 0.1576, 0.2118], ["Ba", 0.1346, 0.0432, 0.7348], ["O", 0.612, 0.9149, 0.7525], ["O", 0.961, 0.1369, 0.8355], ["Ba", 0.4446, 0.0511, 0.8032], ["O", 0.6676, 0.6904, 0.2114], ["O", 0.5703, 0.1741, 0.3775], ["O", 0.1712, 0.7476, 0.1529], ["O", 0.4989, 0.3747, 0.1093], ["Ba", 0.1794, 0.5484, 0.058], ["Sc", 0.0723, 0.4183, 0.5499], ["O", 0.741, 0.3156, 0.7694], ["O", 0.7119, 0.4106, 0.5249], ["O", 0.1239, 0.1615, 0.0627], ["Sc", 0.6761, 0.8476, 0.8819], ["O", 0.2643, 0.147, 0.8747], ["O", 0.1073, 0.3515, 0.6857], ["Sc", 0.5852, 0.485, 0.4693], ["Sc", 0.6995, 0.9467, 0.6214], ["O", 0.0434, 0.155, 0.2966], ["O", 0.8399, 0.1749, 0.1539], ["O", 0.8089, 0.0701, 0.3776], ["O", 0.1006, 0.6969, 0.9294]]}, "structure_after_r2scan": {"lattice_angstrom": [[12.739, 0.092, -0.029], [0.092, 12.661, 0.046], [-0.029, 0.046, 12.567]], "sites_fractional": [["O", 0.0695, 0.8708, 0.6587], ["Ba", 0.2281, 0.8918, 0.2837], ["Ba", 0.4407, 0.532, 0.1967], ["O", 0.8227, 0.8479, 0.6079], ["O", 0.0113, 0.4651, 0.9723], ["Sc", 0.3738, 0.5216, 0.8583], ["O", 0.4701, 0.4045, 0.8237], ["Ba", 0.6074, 0.2458, 0.5975], ["Sc", 0.0772, 0.8036, 0.0413], ["O", 0.606, 0.4843, 0.3093], ["Ba", 0.4952, 0.0066, 0.0872], ["O", 0.4213, 0.1629, 0.627], ["Sc", 0.8501, 0.4176, 0.4408], ["O", 0.9802, 0.3083, 0.463], ["O", 0.2376, 0.1231, 0.3697], ["Ba", 0.8848, 0.6178, 0.965], ["O", 0.5578, 0.1548, 0.9501], ["O", 0.6069, 0.9528, 0.2578], ["Ba", 0.0146, 0.677, 0.2784], ["O", 0.7656, 0.501, 0.106], ["Sc", 0.2323, 0.0505, 0.9926], ["Ba", 0.4966, 0.7472, 0.6761], ["O", 0.3057, 0.5084, 0.327], ["O", 0.9197, 0.4707, 0.579], ["Ba", 0.9336, 0.67, 0.5516], ["O", 0.8464, 0.561, 0.362], ["Sc", 0.1071, 0.2001, 0.438], ["O", 0.817, 0.3249, 0.3146], ["Ba", 0.3173, 0.3048, 0.7095], ["Sc", 0.8812, 0.1788, 0.2948], ["Ba", 0.9535, 0.0598, 0.0219], ["Ba", 0.5476, 0.7794, 0.3685], ["O", 0.0763, 0.4895, 0.2302], ["O", 0.8026, 0.9233, 0.9279], ["O", 0.6938, 0.6874, 0.8571], ["O", 0.3359, 0.6219, 0.7379], ["O", 0.3493, 0.889, 0.6848], ["Ba", 0.6471, 0.2853, 0.2208], ["O", 0.2501, 0.3093, 0.2096], ["O", 0.2985, 0.0716, 0.1406], ["O", 0.921, 0.6336, 0.754], ["Ba", 0.2078, 0.7765, 0.5639], ["Ba", 0.3574, 0.2821, 0.019], ["O", 0.1263, 0.5678, 0.5585], ["Sc", 0.732, 0.5589, 0.2485], ["Ba", 0.1039, 0.5537, 0.7759], ["Ba", 0.6193, 0.3437, 0.9339], ["O", 0.4716, 0.3959, 0.5135], ["Ba", 0.3883, 0.2635, 0.3842], ["Ba", 0.7466, 0.1124, 0.8442], ["O", 0.9386, 0.7738, 0.1045], ["Ba", 0.0868, 0.2919, 0.8935], ["O", 0.2527, 0.4332, 0.8989], ["O", 0.1916, 0.3453, 0.4569], ["Ba", 0.9352, 0.829, 0.7885], ["Sc", 0.1883, 0.4168, 0.3082], ["O", 0.5981, 0.8418, 0.0083], ["O", 0.1188, 0.9405, 0.9676], ["O", 0.5398, 0.6277, 0.517], ["O", 0.7472, 0.0888, 0.6407], ["Ba", 0.7662, 0.5033, 0.7117], ["Ba", 0.907, 0.2317, 0.6517], ["O", 0.3563, 0.8246, 0.4166], ["Ba", 0.9337, 0.3773, 0.1397], ["O", 0.3939, 0.6114, 0.9859], ["Ba", 0.9588, 0.9545, 0.4905], ["O", 0.3527, 0.9549, 0.9524], ["Ba", 0.7552, 0.8691, 0.1441], ["Ba", 0.594, 0.6419, 0.0184], ["Sc", 0.6526, 0.0379, 0.3766], ["Ba", 0.2879, 0.7895, 0.8794], ["Ba", 0.3914, 0.0041, 0.5111], ["Ba", 0.3332, 0.5416, 0.523], ["O", 0.0643, 0.1121, 0.5577], ["O", 0.6003, 0.9399, 0.4955], ["O", 0.0784, 0.8176, 0.4039], ["Sc", 0.187, 0.165, 0.2093], ["Ba", 0.1339, 0.0421, 0.7326], ["O", 0.6154, 0.914, 0.7505], ["O", 0.9632, 0.1325, 0.8316], ["Ba", 0.447, 0.0454, 0.7996], ["O", 0.6664, 0.6951, 0.2108], ["O", 0.5712, 0.1713, 0.3801], ["O", 0.1693, 0.7485, 0.1517], ["O", 0.502, 0.3741, 0.1098], ["Ba", 0.1786, 0.5515, 0.0585], ["Sc", 0.0711, 0.417, 0.5533], ["O", 0.7418, 0.312, 0.7714], ["O", 0.7136, 0.4151, 0.5266], ["O", 0.1219, 0.1637, 0.0592], ["Sc", 0.6802, 0.8427, 0.8784], ["O", 0.264, 0.155, 0.8672], ["O", 0.106, 0.3519, 0.6913], ["Sc", 0.5869, 0.487, 0.4673], ["Sc", 0.7018, 0.9438, 0.6194], ["O", 0.0406, 0.1665, 0.2901], ["O", 0.8378, 0.1799, 0.1446], ["O", 0.8089, 0.0578, 0.3641], ["O", 0.0969, 0.7009, 0.9277]]}, "run_times": ["r²SCAN and HSE06 on the channel's crystal in our DFT code (8 atoms): 8 s on 16 vCPUs (Intel Xeon).", "melt and quench of the insulator on the channel with PET-MAD, 10 runs (266 atoms): 662 to 1,592 s each on 16 vCPUs (AMD EPYC, Intel Xeon).", "r²SCAN relaxation of the stack in our DFT code, 10 runs (362 atoms): 300 to 549 s each on 16 vCPUs (AMD EPYC, Intel Xeon).", "melt, quench and vibrations of the glass with PET-MAD, on its energy's gradient, 6 runs (99 atoms): 2,671 to 3,011 s each on 4 vCPUs (AMD EPYC).", "r²SCAN relaxation of the glass in our DFT code, 6 runs (99 atoms): 139 to 672 s each on 16 vCPUs (AMD EPYC, Intel Xeon).", "levels of the glass in our DFT code, once with HSE06 and twice with dielectric-dependent PBE0, 6 runs (99 atoms): 360 to 432 s each on 16 vCPUs (AMD EPYC)."]}